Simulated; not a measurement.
{"formula": "Zr4AlSnC2", "space_group": "P-6m2", "property": "electric field gradients and quadrupole couplings", "method": {"name": "r²SCAN", "program": "dft", "known_error": "In our tests on 74 crystals, 83 quadrupole couplings of various elements lay typically 10% from the measured ones, and within 25% four times in five, though small ones can be far off."}, "notes": ["The gradients are for atoms at rest. Vzz is the tensor's principal value of largest size. A coupling is the size of eQVzz/h, for the isotope's tabulated quadrupole moment Q (Stone, IAEA, INDC(NDS)-0833, 2021). A site's number counts its element's sites in the structure's order.", "Spin–orbit coupling is left out, which can move the gradients at and beside Sn. In our tests it moved some heavy elements' by next to nothing, and Bi's in Bi₂Se₃ by over half.", "At Zr1, Zr2, Sn and C, a coarser mesh of k-points may change the gradient by up to a quarter, or by 0.04 × 10²¹ V/m² where it is small."], "values": {"sites": {"Zr1": {"Vzz_1e21_V_per_m2": 3.99, "asymmetry": 0.0, "isotope": "91Zr", "quadrupole_coupling_size_MHz": 17.0, "highest_NQR_line_MHz": 5.1}, "Zr2": {"Vzz_1e21_V_per_m2": 3.99, "asymmetry": 0.0, "isotope": "91Zr", "quadrupole_coupling_size_MHz": 17.0, "highest_NQR_line_MHz": 5.09}, "Al": {"Vzz_1e21_V_per_m2": -5.29, "asymmetry": 0.0, "Vzz_axis": "along c", "isotope": "27Al", "quadrupole_coupling_size_MHz": 18.7, "highest_NQR_line_MHz": 5.62}, "Sn": {"Vzz_1e21_V_per_m2": -32.1, "asymmetry": 0.0}, "C": {"Vzz_1e21_V_per_m2": 0.15, "asymmetry": 0.0}}}, "structure": {"cell": {"a": 3.35, "c": 14.589}, "sites": [["Zr", "2g", 0, 0, 0.3332], ["Zr", "2h", "1/3", "2/3", 0.1614], ["Al", "1a", 0, 0, 0], ["Sn", "1d", "1/3", "2/3", 0.5], ["C", "2i", "2/3", "1/3", 0.2477]], "relaxed_in": "r²SCAN", "starting_structure": "a calculated one, made by putting other elements into a structure from the Materials Project or the Crystallography Open Database and relaxing it with the learned potential PET-OMat"}, "ground_state": {"method": "r²SCAN", "program": "dft", "energy_above_hull_meV_per_atom": 33, "magnetic_order": "none"}, "notes_on_the_results": {"notes": ["By Löwdin's projections, Al's p orbital along the axis of Vzz holds 1.05 electrons, and the two across it 0.65 each on average. These counts move charge from anions to cations, so they compare only between sites with like neighbours, and to about 0.03 electron. In our tests such counts followed large changes of a gradient, but not always those of about 10%."]}, "run_times": {"this_property": ["r²SCAN single point with electric field gradients (8 atoms, 3,456 k-points): 12 s on 16 vCPUs (AMD EPYC).", "r²SCAN single point with electric field gradients (8 atoms, 1,805 k-points): 25 s on 4 vCPUs (AMD EPYC).", "r²SCAN single point (8 atoms, 900 k-points): 23 s on 4 vCPUs (AMD EPYC).", "Together these used 6.4 vCPU-minutes."]}}